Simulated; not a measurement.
{"material": "amorphous SiO₂/largely crystalline HfO₂ with an oxide layer of 75% Dy and 25% Ti", "family": "dipole layers between amorphous silica and largely crystalline hafnia", "design": {"dopant": "Dy", "codopant": "Ti", "share": 25}, "added_cations_1e14_per_cm2": {"Dy": 5.44, "Ti": 1.81}, "method": "Learned potentials made this structure. NEP89 quenched the two films, and PET-MAD relaxed them, and then, with every mass set to 25 u, melted the middle of the stack at 5000 K, held it at 3200 K for 4.5 ps, cooled it to 1400 K in 9 ps and then to 100 K, and relaxed it. r²SCAN in our DFT code at 500 eV (PAW, Γ point, dipole correction) then relaxed it for up to 12 steps, towards 0.12 eV/Å. Atoms tagged 0 stayed where the potentials put them, and those tagged 2 moved as one body. The undoped stacks' and crystalline oxides' values were calculated beforehand in our DFT code, with the same PAW files. A threshold shift is the vacuum step of a blank, which is the same stack with a layer of HfO₂, less this stack's. The learned potential is poor for open 4f shells, so it melted Y in place of Dy, and only the DFT relaxation tells the two apart. There Dy is trivalent, with its 4f electrons held in the core, so their levels are left out of the gap.", "check_against_measurements": "This method missed its check: for six elements, differences between mean shifts were 0.32 V off, where 0.25 was allowed and predicting no change gives 0.44. That supports a large change's direction, and not its size. The other quantities are unchecked. Measured with Dy alone, in other stacks: about −0.25 V from a 1 nm cap, of which an unknown share reached the interface (Van Elshocht et al., Journal of Vacuum Science and Technology B 27, 209, 2009). Measured with Ti alone, in other stacks: about +0.25 V for 1 nm of its oxide (Maeng et al., Applied Physics Letters 96, 082905, 2010).", "limits": "There is no silicon channel, gate metal or fixed charge, and the layer was put at the interface by hand. The potentials have no explicit long-range electrostatics. PET-MAD's energies favour large dipoles more than r²SCAN's do, so it probably exaggerates differences between layers. The slab's free faces can set its gap. The melt's height is fixed by an assumed volume for each oxide, which the added thickness mostly repeats.", "note": "This is one small glass. Its step scatters from glass to glass by 0.6 to 1.2 V, depending on the layer, so only the mean of many is a prediction. A state's shares are as our DFT code divides it among the atoms, and another division would give other shares.", "caution": "Some of these results are doubtful; see the notes after them.", "zero_of_the_shifts": "The blank only adds HfO₂ to HfO₂, which should shift nothing, yet its vacuum step lies 0.26 ± 0.05 V from that of the stack with no layer, for an unknown cause. So the zero of these shifts is unsure by about that much, and those from the blank were mostly more negative than the measured ones. This layer's mean shift is negative from the blank and positive from the stack with no layer, so the calculation doesn't show which way it moves a threshold.", "threshold_shift_of_all_cells_V": {"mean": -0.188, "standard_error": 0.069, "cells": 127, "mean_from_the_stack_with_no_layer": 0.077}, "r2SCAN": {"vacuum_step_hafnia_less_silica_eV": -0.386, "slab_gap_eV": 3.3, "highest_filled_state_shares": {"Si": 0.0, "O": 0.94, "Hf": 0.05, "Dy": 0.0, "Ti": 0.0}, "lowest_empty_state_shares": {"Si": 0.02, "O": 0.2, "Hf": 0.0, "Dy": 0.0, "Ti": 0.77}, "threshold_shift_V": -1.241, "largest_force_left_eV_per_angstrom": 0.105, "dopants": {"Dy": {"effective_coordination_number": 5.48, "oxygen_bond_angstrom": 2.277, "share_of_its_oxygens_on_Si": 0.35, "share_of_its_oxygens_on_Hf": 0.73}, "Ti": {"effective_coordination_number": 4.43, "oxygen_bond_angstrom": 1.881, "share_of_its_oxygens_on_Si": 0.5, "share_of_its_oxygens_on_Hf": 0.5}}, "Si_O_Si_bridges": 42, "oxygens_on_one_Si": 12, "O_O_bonds": 0}, "structure_from_the_learned_potentials": {"cell_angstrom": [10.5, 10.5, 29.0], "elements": "Si Si O O Si O O Si O Si Si Si O O O O Si Si O O O O Si O O O O O Si O Si O O O O O Si O Si O Si O O O O O O O O O Si O Si Si Si Si O Si O O O O O Si Si O O O O O O Si O O O O O O Hf O O O O O Hf O O Hf O Hf O O Hf O O O Hf Hf O Hf Hf O O Hf O O O O Hf Hf O Hf Hf Hf O O O O Hf O O O O O O O Hf O Hf Hf O O Hf O O O O Hf Hf Hf O Hf O O O O Dy O O O O O Dy Dy Dy Dy O O O Ti O Ti O Dy O", "tags": "100111101110010111010010101001011010100111000111111010001110000100111010112212212112222221111121121222211212222121211112221111112122212121211122111111111111111111111", "positions_angstrom": [[5.989, 3.466, 11.966], [10.06, 7.42, 6.371], [2.42, 7.739, 7.509], [3.504, 7.678, 9.71], [8.018, 2.713, 14.328], [0.587, 3.476, 9.497], [7.455, 6.349, 9.879], [6.4, 3.985, 6.917], [4.875, 2.409, 11.406], [3.578, 1.485, 11.858], [8.278, 0.552, 12.206], [7.18, 6.887, 6.064], [9.618, 8.591, 7.422], [7.014, 2.822, 13.008], [2.889, 2.609, 8.433], [0.803, 9.623, 10.121], [0.518, 4.561, 10.696], [7.672, 4.76, 9.625], [6.654, 5.325, 5.974], [9.735, 7.629, 10.892], [2.307, 5.9, 5.713], [6.117, 7.909, 5.334], [3.164, 6.229, 10.477], [0.992, 3.598, 6.907], [4.029, 4.821, 9.965], [8.722, 7.001, 5.505], [1.87, 3.505, 15.33], [6.251, 1.048, 8.481], [8.091, 9.01, 7.787], [5.391, 4.775, 12.716], [3.432, 8.661, 8.359], [2.539, 1.03, 10.623], [3.023, 2.865, 18.34], [0.709, 1.144, 8.355], [6.861, 3.858, 10.631], [4.889, 4.062, 7.487], [8.58, 6.563, 11.059], [2.571, 5.163, 8.188], [4.986, 8.916, 5.959], [1.114, 8.59, 12.55], [1.71, 0.261, 9.418], [9.437, 9.957, 11.947], [0.806, 8.001, 5.467], [0.138, 6.085, 7.132], [6.625, 2.439, 6.336], [6.945, 10.37, 12.834], [7.778, 1.137, 10.746], [1.525, 5.815, 10.452], [7.194, 3.943, 15.266], [9.308, 5.052, 10.479], [1.285, 7.832, 14.017], [2.778, 10.134, 8.352], [0.06, 8.953, 11.402], [1.266, 2.675, 8.242], [3.678, 4.028, 8.553], [6.469, 0.862, 6.856], [3.544, 6.359, 12.018], [5.556, 9.793, 12.189], [5.493, 8.246, 12.622], [7.447, 4.266, 8.116], [7.717, 10.283, 6.8], [4.834, 8.659, 7.565], [3.55, 8.438, 5.272], [6.863, 0.229, 9.753], [1.484, 5.181, 6.962], [7.299, 7.582, 7.55], [0.703, 3.967, 12.157], [7.86, 9.527, 9.278], [9.043, 1.594, 13.183], [5.354, 0.035, 5.931], [5.671, 10.003, 10.564], [2.321, 7.546, 5.894], [2.764, 2.373, 12.908], [9.885, 1.482, 19.582], [3.414, 4.467, 23.677], [5.86, 7.962, 23.724], [7.456, 0.823, 20.152], [6.18, 6.21, 21.912], [7.296, 0.962, 22.192], [2.273, 8.098, 20.107], [3.459, 6.206, 21.716], [2.823, 10.472, 17.438], [9.537, 3.2, 14.864], [8.713, 9.709, 21.715], [7.297, 4.461, 22.198], [8.667, 7.962, 23.673], [3.413, 0.962, 23.667], [2.048, 7.959, 22.194], [5.855, 0.957, 23.717], [1.731, 6.415, 19.014], [1.102, 0.706, 15.334], [8.008, 10.105, 17.972], [1.002, 2.749, 19.408], [4.98, 4.732, 19.928], [8.661, 0.964, 23.669], [2.154, 7.9, 17.503], [3.119, 9.855, 19.449], [9.961, 6.209, 23.301], [7.308, 7.469, 19.904], [2.048, 4.461, 22.198], [4.713, 9.708, 23.296], [6.178, 2.712, 21.91], [0.933, 9.71, 21.914], [2.42, 1.746, 16.521], [8.334, 2.673, 17.461], [5.859, 4.457, 23.728], [10.333, 7.142, 19.249], [8.707, 2.715, 21.716], [4.71, 6.208, 23.304], [2.045, 0.962, 22.197], [3.458, 2.718, 21.718], [8.732, 6.012, 19.439], [7.3, 7.959, 22.198], [4.457, 2.87, 19.792], [0.929, 6.209, 21.907], [1.958, 0.981, 20.088], [7.518, 1.469, 15.282], [4.851, 8.741, 18.984], [8.206, 2.673, 19.474], [8.665, 4.467, 23.674], [3.461, 9.707, 21.712], [0.928, 2.71, 21.907], [4.567, 0.748, 19.812], [3.707, 5.772, 15.325], [1.912, 4.521, 20.099], [9.893, 4.137, 19.15], [1.294, 9.273, 16.368], [8.392, 5.647, 17.366], [9.96, 9.709, 23.303], [5.389, 6.617, 19.351], [0.61, 7.958, 23.724], [0.604, 0.962, 23.726], [4.71, 2.71, 23.303], [5.615, 0.512, 16.955], [0.608, 4.458, 23.724], [7.523, 4.494, 20.112], [3.417, 7.96, 23.666], [6.144, 10.456, 18.716], [9.959, 2.71, 23.301], [3.383, 4.534, 16.783], [6.144, 2.385, 18.713], [6.167, 2.427, 16.603], [6.184, 9.708, 21.904], [8.707, 6.212, 21.716], [4.22, 0.145, 12.555], [1.233, 6.253, 13.865], [10.121, 4.264, 16.73], [0.046, 9.912, 17.707], [4.182, 2.656, 15.999], [5.542, 4.429, 17.123], [2.632, 8.431, 14.828], [6.254, 6.627, 14.828], [9.433, 9.806, 19.559], [4.089, 7.654, 16.409], [2.773, 4.875, 13.46], [9.282, 0.894, 16.658], [3.726, 6.146, 18.182], [7.793, 6.482, 12.444], [6.053, 6.893, 17.467], [6.791, 5.53, 16.362], [0.656, 2.335, 17.433], [6.014, 6.551, 13.078], [1.48, 5.176, 17.41], [0.688, 2.284, 13.689], [0.115, 8.379, 15.032]]}, "structure_after_r2SCAN": {"cell_angstrom": [10.5, 10.5, 29.0], "elements": "Si Si O O Si O O Si O Si Si Si O O O O Si Si O O O O Si O O O O O Si O Si O O O O O Si O Si O Si O O O O O O O O O Si O Si Si Si Si O Si O O O O O Si Si O O O O O O Si O O O O O O Hf O O O O O Hf O O Hf O Hf O O Hf O O O Hf Hf O Hf Hf O O Hf O O O O Hf Hf O Hf Hf Hf O O O O Hf O O O O O O O Hf O Hf Hf O O Hf O O O O Hf Hf Hf O Hf O O O O Dy O O O O O Dy Dy Dy Dy O O O Ti O Ti O Dy O", "tags": "100111101110010111010010101001011010100111000111111010001110000100111010112212212112222221111121121222211212222121211112221111112122212121211122111111111111111111111", "positions_angstrom": [[5.729, 3.405, 11.838], [10.06, 7.42, 6.371], [2.42, 7.739, 7.509], [3.477, 7.672, 9.706], [7.614, 2.682, 14.227], [0.535, 3.509, 9.447], [7.317, 6.333, 9.851], [6.4, 3.985, 6.917], [4.612, 2.366, 11.256], [3.376, 1.434, 11.839], [8.154, 0.471, 12.169], [7.18, 6.887, 6.064], [9.618, 8.591, 7.422], [6.772, 2.707, 12.822], [2.889, 2.609, 8.433], [0.656, 9.511, 9.934], [0.41, 4.579, 10.656], [7.57, 4.746, 9.637], [6.654, 5.325, 5.974], [9.526, 7.606, 10.934], [2.307, 5.9, 5.713], [6.117, 7.909, 5.334], [3.122, 6.232, 10.468], [0.992, 3.598, 6.907], [4.0, 4.837, 9.962], [8.722, 7.001, 5.505], [1.443, 3.466, 15.199], [6.251, 1.048, 8.481], [8.091, 9.01, 7.787], [5.094, 4.621, 12.677], [3.432, 8.661, 8.359], [2.352, 0.932, 10.625], [2.479, 2.776, 18.17], [0.709, 1.144, 8.355], [6.643, 3.849, 10.545], [4.889, 4.062, 7.487], [8.365, 6.545, 11.1], [2.571, 5.163, 8.188], [4.986, 8.916, 5.959], [1.079, 8.587, 12.337], [1.621, 0.182, 9.375], [9.41, 10.012, 11.843], [0.806, 8.001, 5.467], [0.138, 6.085, 7.132], [6.625, 2.439, 6.336], [6.841, 10.214, 12.732], [7.677, 1.111, 10.729], [1.484, 5.801, 10.466], [6.679, 3.854, 15.108], [9.173, 5.031, 10.48], [1.099, 7.794, 13.791], [2.778, 10.134, 8.352], [-0.06, 8.928, 11.277], [1.266, 2.675, 8.242], [3.678, 4.028, 8.553], [6.469, 0.862, 6.856], [3.543, 6.358, 12.013], [5.406, 9.757, 12.102], [5.277, 8.218, 12.47], [7.447, 4.266, 8.116], [7.717, 10.283, 6.8], [4.834, 8.659, 7.565], [3.55, 8.438, 5.272], [6.791, 0.192, 9.742], [1.484, 5.181, 6.962], [7.299, 7.582, 7.55], [0.554, 3.935, 12.09], [7.805, 9.497, 9.277], [8.788, 1.486, 13.227], [5.354, 0.035, 5.931], [5.538, 9.997, 10.478], [2.321, 7.546, 5.894], [2.526, 2.299, 12.875], [9.299, 1.372, 19.317], [2.795, 4.376, 23.459], [5.24, 7.871, 23.507], [6.875, 0.724, 19.945], [5.56, 6.119, 21.694], [6.677, 0.871, 21.974], [1.672, 8.022, 19.908], [2.839, 6.116, 21.498], [2.298, 10.358, 17.255], [9.093, 3.297, 14.675], [8.094, 9.618, 21.498], [6.678, 4.37, 21.98], [8.048, 7.871, 23.455], [2.794, 0.872, 23.45], [1.429, 7.868, 21.976], [5.236, 0.866, 23.499], [1.142, 6.337, 18.838], [0.644, 0.649, 15.184], [7.464, 10.048, 17.757], [0.42, 2.654, 19.21], [4.363, 4.561, 19.806], [8.042, 0.873, 23.451], [1.596, 7.789, 17.313], [2.555, 9.744, 19.256], [9.342, 6.118, 23.084], [6.714, 7.412, 19.731], [1.429, 4.37, 21.981], [4.094, 9.617, 23.078], [5.559, 2.621, 21.692], [0.314, 9.619, 21.696], [1.968, 1.649, 16.381], [7.801, 2.624, 17.281], [5.239, 4.366, 23.51], [9.742, 7.071, 19.068], [8.088, 2.624, 21.498], [4.091, 6.117, 23.086], [1.426, 0.871, 21.979], [2.838, 2.627, 21.5], [8.143, 5.945, 19.25], [6.68, 7.868, 21.98], [3.904, 2.693, 19.624], [0.31, 6.118, 21.689], [1.383, 0.889, 19.866], [7.091, 1.411, 15.136], [4.254, 8.643, 18.677], [7.622, 2.59, 19.279], [8.046, 4.376, 23.456], [2.842, 9.616, 21.494], [0.309, 2.619, 21.689], [4.024, 0.602, 19.643], [3.282, 5.712, 15.261], [1.295, 4.434, 19.894], [9.294, 4.046, 18.999], [0.797, 9.185, 16.152], [7.857, 5.59, 17.191], [9.341, 9.618, 23.085], [4.814, 6.421, 19.272], [-0.01, 7.867, 23.506], [-0.015, 0.871, 23.508], [4.091, 2.619, 23.085], [5.061, 0.425, 16.744], [-0.011, 4.367, 23.506], [6.89, 4.438, 19.878], [2.798, 7.87, 23.448], [5.592, 10.342, 18.489], [9.34, 2.62, 23.083], [2.85, 4.473, 16.671], [5.587, 2.266, 18.516], [5.669, 2.347, 16.414], [5.565, 9.618, 21.686], [8.088, 6.121, 21.498], [4.114, 0.144, 12.529], [1.088, 6.23, 13.545], [9.548, 4.205, 16.609], [-0.49, 9.749, 17.489], [3.688, 2.59, 15.842], [5.039, 4.322, 16.988], [2.326, 8.417, 14.726], [5.762, 6.572, 14.68], [8.859, 9.691, 19.35], [3.621, 7.639, 16.398], [2.572, 4.753, 13.371], [8.815, 0.833, 16.524], [3.169, 6.054, 18.096], [7.483, 6.388, 12.41], [5.514, 6.743, 17.38], [6.238, 5.46, 16.212], [0.128, 2.266, 17.231], [5.601, 6.482, 12.926], [0.921, 5.109, 17.24], [0.346, 2.304, 13.613], [-0.193, 8.289, 14.673]]}, "notes_on_the_results": {"known_limit": "Where our DFT code holds a lanthanide's 4f shell in the core, it uses pslibrary's PAW files with an added f projector. That projector was set by agreement with VASP, so a repeat in VASP isn't wholly independent. "}, "run_times": ["melt and quench of 2 cells with the learned potential PET-MAD, 64 runs (165 atoms): 1,990 to 5,839 s each on 4 vCPUs (AMD EPYC, Intel Xeon).", "r²SCAN relaxation in our DFT code, 128 runs (165 atoms): 114 to 1,464 s each on 16 vCPUs (AMD EPYC, Intel Xeon).", "HSE06 single point in our DFT code, 4 runs (165 atoms): 517 to 882 s each on 16 vCPUs (AMD EPYC)."]}